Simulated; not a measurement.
{"formula": "CuMg2InS4", "space_group": "I-42m", "property": "point defect", "of": {"defect": "S vacancy"}, "method": {"name": "r²SCAN supercell at one k-point, searched from several starting structures in PBEsol, corrected for its size, and set against HSE06's band edges", "program": "VASP 6.6.1, with our DFT code for the band edges and the permittivity, and pydefect 0.10.1 for the correction", "known_error": "Seven anion vacancies' levels were 0.6 eV from measured ones on average; formation energies were 0.5 eV off for Schottky and Frenkel pairs, nearly all in halides, and a like calculation of neutral oxygen vacancies was 0.8 eV off."}, "notes": ["Charges from +2 to −4 were calculated, in a supercell of 48 atoms whose images lie 10.5 Å apart. There, at one mean-value k-point, away from Γ, VASP relaxed 21 defect structures with PBEsol, and then, with r²SCAN, the best at each charge that the defect held. A relaxation stops, often at its first step in the second functional, once it is predicted to gain under 4 meV more in the first or 8 meV in the second, and that gain is counted. One that runs out of steps may have up to 50 meV left. The size correction (after Kumagai and Oba) uses a static permittivity of 7.9 to 8.0 by axis.", "The remaining notes are on the crystal's structure and ground state.", "r²SCAN puts Cu's and Ag's filled d levels too high, so such a compound's gap is typically 0.6 to 1.1 eV too narrow, and can close."], "caution": "Some of these results are doubtful; see the notes after them.", "structure": {"cell": {"a": 5.609, "c": 11.159}, "sites": [["Cu", "2a", 0, 0, 0], ["Mg", "4d", 0, 0.5, 0.25], ["In", "2b", 0, 0, 0.5], ["S", "8i", 0.2385, 0.2385, 0.1223]], "relaxed_in": "r²SCAN", "starting_structure": "a calculated one, made by putting other elements into a structure from the Materials Project or the Crystallography Open Database and relaxing it with the learned potential PET-OMat"}, "values": {"host_band_gap_eV": 2.4, "stable_charges": [2, 0, -2], "transition_levels": [{"charges": "+2/0", "above_valence_band_eV": 0.66, "below_conduction_band_eV": 1.74}, {"charges": "0/-2", "above_valence_band_eV": 2.33, "below_conduction_band_eV": 0.07}], "formation_energy_with_fermi_level_at_valence_band_top_eV": {"+2": 0.67, "+1": 2.28, "0": 2.0, "-1": 5.05, "-2": 6.66}, "formation_energy_with_fermi_level_in_mid_gap_eV": 2.0, "growth_for_these_energies": {"favours_the_defect": "most", "chemical_potentials_from_elements_at_0_K_eV": {"S": -1.16}, "in_equilibrium_with": ["the phases into which the crystal would decompose, in its place", "elemental Cu", "solid MgS from the Materials Project", "solid CuInS₂ from the Materials Project", "solid MgIn₂S₄ from the Materials Project"]}, "opposite_growth": {"chemical_potentials_from_elements_at_0_K_eV": {"S": -0.14}, "in_equilibrium_with": ["the phases into which the crystal would decompose, in its place", "solid MgS from the Materials Project", "solid CuInS₂ from the Materials Project", "solid MgIn₂S₄ from the Materials Project", "solid Cu₂InS₃ from Alexandria"], "adds_to_formation_energy_eV": 1.02}}, "ground_state": {"method": "r²SCAN", "program": "our DFT code", "energy_above_hull_meV_per_atom": 28, "magnetic_order": "none"}, "notes_on_the_results": {"notes": ["Aligned by the mean electrostatic potential, HSE06's valence-band top lies 0.77 eV below r²SCAN's, and its conduction-band bottom 0.09 eV above r²SCAN's, whose gap is 1.54 eV with the supercell's settings. Unless it is said below, a deep level stays put while those edges move, so its depth changes by that edge's shift.", "The level (+2/0) takes more than one electron at once (negative U), and there the charge +1 lies 0.94 eV higher. The level (0/−2) takes more than one electron at once (negative U), and there the charge −1 lies 0.73 eV higher.", "At a charge of +2, its nearest Cu (at first 2.33 Å away) moves about 0.65 Å outwards, its 2 nearest Mg (at first 2.44 Å away) move about 0.65 Å outwards, and its nearest In (at first 2.48 Å away) moves about 0.75 Å outwards. At a charge of 0, its nearest Cu (at first 2.33 Å away) moves about 0.6 Å outwards, its 2 nearest Mg (at first 2.44 Å away) move about 0.1 Å inwards, and its nearest In (at first 2.48 Å away) moves about 0.6 Å inwards. At a charge of −2, one S atom nearby moves 2.0 Å, to lie between two empty sites, and then has 1 Cu at 2.24 Å and 4 Mg at 2.60 to 2.66 Å.", "These energies put the crystal 28 meV per atom above its competing phases of other formulas, which is within the functional's error, so it is taken as level with them, which narrows the chemical potentials' range or fixes them.", "That near the conduction-band bottom, and at so high a charge, (0/−2) may not lie in the gap at all, given the error of the correction for the cell's size. Not every starting structure settled in the search for a distortion that traps an electron at a charge of +2, so a lower state at a charge of +1 may have been missed.", "These further numbers aren't settled. At a charge of +1 the search for a trapped electron found one that is bound by 1.76 eV, but its level reached the gap's other edge, where this method can't follow it. The distortion that traps the electron costs 0.64 eV, so that its light would peak at 0.00 eV.", "With the Fermi level at the valence-band top, the formation energy is 10.25 eV at a charge of −3 and 13.23 eV at −4. By these runs those charges are never stable, and in a larger cell the defect may not keep them.", "The level (+2/0) lies inside r²SCAN's own valence band, and would leave the gap if it moved with that edge to HSE06's. The level (0/−2) lies inside r²SCAN's own conduction band, and would leave the gap if it moved with that edge to HSE06's. Only the nearest neighbours are listed, so longer bonds may be left out. HSE06 often makes so wide a gap too narrow, by a few tenths of an eV or, in the widest, by over 2 eV, so levels may lie further from one edge or both than is given, and one just inside the true gap may be missed. The edges' error also passes into the formation energies of charged states, and of those with a shallow or localised carrier."]}, "run_times": {"this_property": ["Our DFT code, r²SCAN single point (8 atoms, 75 k-points): 8 s on 4 vCPUs (AMD EPYC).", "Our DFT code, HSE06 single point (8 atoms, 75 k-points): 22 s on 16 vCPUs (AMD EPYC).", "Our DFT code, r²SCAN single point with band energies (8 atoms, 5×5×5 k-mesh, bands at 4 k-points): 8 s on 4 vCPUs (AMD EPYC).", "Our DFT code, r²SCAN DFPT Γ-point phonons, permittivity and Born charges with their ground state (8 atoms, 5×5×5 k-mesh, further k-points of its own for the field's response): 29 s on 16 vCPUs (AMD EPYC).", "pydefect, finite-size charge corrections, 26 runs: 2 to 4 s each on 4 vCPUs, summing to 72 s.", "Its runs, timed or not, include those on the perfect crystal, and any on an element, but not those behind its hull of competing phases."]}}